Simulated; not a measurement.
{"formula": "Na5Pr4Si4O16F", "space_group": "I-4", "property": "self-trapping of a carrier as a small polaron", "of": {"carrier": "electron"}, "method": {"name": "r²SCAN supercell at one k-point, searched from several distortions in PBEsol, with the carrier's self-interaction avoided by taking its energy from an orbital of the distorted, neutral cell and its forces from a run with a twentieth of it, and corrected for the cell's size", "program": "VASP 6.6.1, with our DFT code for the permittivities, and pydefect 0.10.1 for the correction", "known_error": "In 34 cases in oxides and halides, of which only three were free holes, it agreed with measurement on whether a carrier traps itself."}, "notes": ["The remaining notes are on the crystal's structure and ground state.", "Pr is calculated as trivalent, with its 4f electrons held in the core, so their moment and levels are left out. Its PAW file is pslibrary's, regenerated with an added f projector that was set by agreement with VASP.", "Pr's filled 4f level can really lie above the anions' bands, and narrow the gap greatly.", "The gap in r²SCAN is usually too narrow, unless a real 4f level lies inside it."], "caution": "Some of these results are doubtful; see the notes after them.", "values": {"trapping_energy_eV": null}, "structure": {"cell": {"a": 12.019, "c": 5.495}, "sites": [["Na", "2a", 0, 0, 0], ["Na", "8g", 0.0885, 0.3947, 0.4839], ["Pr", "8g", 0.1177, 0.8155, 0.48], ["Si", "8g", 0.1008, 0.2478, 0.991], ["O", "8g", 0.0371, 0.2183, 0.7378], ["O", "8g", 0.0452, 0.1832, 0.22], ["O", "8g", 0.1052, 0.3825, 0.0333], ["O", "8g", 0.2018, 0.7715, 0.0493], ["F", "2b", 0, 0, 0.5]], "relaxed_in": "r²SCAN", "starting_structure": "a calculated one from the Materials Project"}, "ground_state": {"method": "r²SCAN", "program": "our DFT code", "energy_above_hull_meV_per_atom": 0, "magnetic_order_without_4f_moments": "none"}, "notes_on_the_results": {"notes": ["The supercell has 90 atoms, and its images lie 11.8 Å apart. In that cell, at one mean-value k-point, away from Γ, VASP relaxed four starting distortions with PBEsol, and then with r²SCAN the lowest that stayed localised and the likeliest that didn't. In r²SCAN, at that k-point, the undistorted cell's lowest empty orbital is 44% on O, 29% on Na and 23% on Pr, counting only what lies within spheres about the atoms, which would miss much of it if it is s-like. The electron's level is the energy of the lowest empty orbital of the distorted, neutral cell.", "The numbers below aren't settled, and the electron may not be trapped at all, since it is spread over many atoms, and bound only by the correction for the cell's size.", "A localised electron gains only 0.02 eV over a free one at the conduction-band bottom, which is too little to tell whether it traps itself. Its level lies 1.52 eV below that edge, and the distortion costs 1.50 eV of that. But little of this electron lies on any one atom. Beside defects, such electrons came out up to 1 eV deeper than in HSE06, so it may really be free. In this small cell the electron is on the verge of spreading out, so these numbers are for the lowest-energy structure in which it stayed localised. The true polaron may be a little wider, with a slightly different energy, and its level's depth is less certain than usual.", "10% of its orbital is on one Na, with 31% in all on three more Na and 31% in all on four O, up to 4.7 Å away. The first Na's 5 bonds to O, of 2.47 to 2.61 Å, lengthen by between 0.04 and 0.16 Å. The Na moves 0.22 Å relative to those neighbours.", "These energies already include pydefect's correction for the cell's small size, mostly for the ions' polarisation beyond it. It lowers the electron's energy by 0.49 eV and deepens its level by 0.98 eV, but those parts depend on the supercell, and only the totals belong to the crystal. The correction uses a high-frequency permittivity of 3.0, and a static permittivity of 10.5 to 16.8 by axis.", "Other starting structures left the electron on a single Pr (one with 1 F and 8 O neighbours), 0.02 eV higher (too little to tell which is truly lower). The 4f shell of Pr is frozen, so the electron can't go into it here. If it does in the real crystal, it is trapped more deeply.", "Hopping barrier: not settled, since hops are searched for in PBEsol, which doesn't hold the electron in this state."]}, "run_times": {"this_property": ["Our DFT code, r²SCAN single point (30 atoms, 24 k-points): 25 s on 4 vCPUs (Intel Xeon).", "Our DFT code, r²SCAN DFPT Γ-point phonons, permittivity and Born charges with their ground state (30 atoms, 24 k-points): 25 min on 16 vCPUs (Intel Xeon).", "pydefect, finite-size charge corrections, 5 runs: 2 to 5 s each on 4 vCPUs (AMD EPYC), summing to 14 s."]}}